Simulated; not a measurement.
{"material": "amorphous Hf₇₁Al₂₉ oxide", "nominal_atomic_percent": {"Al": 10.16, "Hf": 24.87, "O": 64.97}, "how_its_cells_were_made": "The learned potential PET-MAD-S 1.6 cooled 6 melts of about 99 atoms (starting temperature 4200 to 4500 K) at 92 to 98 K/ps, with its pressure corrected to DFT's, to 45% of their starting temperature, and then to 300 K in a few ps. VASP, in r²SCAN+rVV10 without spin, then relaxed each glass's atoms and volume at 0 K. Springs kept the hot anions from pairing. So fast a quench leaves more disorder than a real glass has, and the composition may really crystallise or unmix.", "cell": "Number 2 of 6. One cell's values scatter about the glass's.", "atoms_in_the_cell": {"Al": 10, "Hf": 25, "O": 65}, "structure": {"method": "A learned potential's quench, last relaxed in r²SCAN+rVV10 by our DFT code.", "cubic_cell_side_angstrom": 10.528, "positions_angstrom": {"Al": [[0.2, 2.15, 4.21], [4.21, 0.66, 8.32], [2.43, 4.8, 0.49], [4.71, 9.64, 0.02], [8.04, 8.57, 0.47], [2.89, 1.55, 0.56], [9.3, 10.3, 8.25], [1.51, 1.56, 6.75], [5.99, 8.84, 2.32], [9.52, 2.17, 7.41]], "Hf": [[6.85, 8.53, 8.11], [8.32, 4.01, 1.66], [5.54, 5.79, 6.82], [2.65, 3.9, 8.19], [0.23, 10.01, 0.82], [8.14, 6.6, 3.49], [0.3, 2.98, 10.22], [7.88, 5.47, 9.04], [1.42, 9.33, 7.76], [0.96, 5.17, 3.15], [4.42, 2.4, 5.38], [4.83, 5.27, 3.21], [9.53, 7.11, 6.3], [5.11, 1.29, 2.66], [6.9, 0.06, 5.52], [0.15, 6.54, 10.05], [2.23, 0.01, 3.57], [5.1, 3.77, 10.36], [8.48, 0.85, 3.06], [8.03, 3.57, 5.17], [3.11, 7.79, 2.05], [6.49, 2.58, 7.75], [2.47, 7.13, 5.47], [7.82, 1.07, 0.03], [3.42, 7.07, 8.86]], "O": [[9.5, 5.57, 2.48], [7.89, 1.04, 7.21], [9.21, 2.38, 0.91], [6.39, 9.58, 0.68], [1.48, 7.67, 9.05], [7.4, 6.51, 7.17], [9.79, 2.62, 5.71], [4.59, 3.24, 3.59], [0.19, 9.81, 9.34], [8.29, 3.59, 7.45], [7.53, 7.27, 9.81], [6.66, 1.95, 4.56], [5.92, 3.82, 6.09], [8.04, 9.85, 9.46], [5.28, 7.18, 8.26], [3.1, 8.23, 7.16], [8.79, 10.22, 1.36], [9.69, 6.25, 8.29], [8.75, 7.94, 4.7], [6.27, 8.92, 6.28], [3.23, 5.61, 7.16], [3.72, 5.19, 9.6], [5.06, 7.29, 2.58], [5.33, 1.14, 6.8], [9.82, 8.06, 0.54], [1.42, 1.09, 5.05], [2.75, 8.58, 4.1], [1.79, 6.47, 1.04], [1.67, 9.26, 1.9], [8.72, 0.15, 4.82], [2.67, 0.42, 7.47], [1.0, 4.05, 1.37], [7.53, 7.87, 2.08], [0.05, 0.5, 7.16], [8.85, 8.78, 7.38], [0.11, 0.77, 2.95], [3.47, 0.29, 9.99], [4.72, 6.18, 5.07], [5.35, 9.87, 8.81], [4.03, 4.74, 1.43], [9.32, 4.76, 10.4], [6.92, 4.88, 3.25], [4.1, 0.69, 4.43], [0.76, 8.24, 6.27], [8.99, 2.9, 3.44], [0.81, 2.79, 8.02], [4.36, 9.74, 1.98], [6.6, 2.29, 9.69], [1.21, 3.53, 3.99], [2.58, 3.08, 10.21], [4.37, 2.63, 8.52], [6.82, 4.62, 0.47], [8.64, 5.41, 5.2], [9.33, 1.62, 9.16], [1.08, 1.24, 0.34], [2.91, 1.34, 2.31], [0.72, 6.18, 5.0], [1.26, 4.89, 9.45], [2.8, 6.08, 3.41], [2.77, 2.9, 6.39], [4.68, 2.09, 0.85], [7.02, 1.84, 1.85], [6.54, 10.2, 3.39], [6.07, 4.57, 8.52], [3.87, 8.05, 0.07]]}}, "density": {"method": "The volume that VASP's r²SCAN+rVV10 gave after the learned potential's quench.", "known_error": "It was 4% from the measured density (root mean square) in 45 oxide glasses and dense films.", "g_per_cm3": 8.21}, "thermal_conductivity": {"method": "Calculated by the harmonic theory of Allen and Feldman, in r²SCAN+rVV10 without spin, by our plane-wave PAW DFT code. That relaxed the cell's atoms again at its volume, to 0.003 eV/Å, and found its force constants by perturbation theory, at 500 eV and Γ. They were interpolated to 4×4×4 wavevectors, with the long-ranged forces of the Born charges. A mode's diffusivity sums its couplings to the others by the heat flux, and we gave that sum's delta function a Gaussian's standard deviation of 1.3 meV, which is four spacings of the lower half of the modes. The modes have Bose–Einstein statistics, and the structure is frozen at every temperature. Anharmonicity, the long free paths of sound waves, any electrons' heat and a film's interfaces are left out.", "known_error": "It usually reads low, and it failed its check on films. For about 55 bulk oxide glasses at room temperature, it gave a median 0.8 of the measured value, and 0.65 to 1.1 for eight in ten. About a quarter of those were measured as diffusivities, which we multiplied by our own heat capacities. For 19 oxide and nitride films the median was 0.8 too, but that range was 0.5 to 1.6, and it predicted the changes between one laboratory's films no better than assuming none. In–Zn and In–Ga–Zn oxides read 0.45 to 0.75, and no oxide of Hf or Zr could be checked. Other temperatures are nearly unchecked, and the cold values can be much lower still, as Si₃N₄'s was at 100 K.", "at_300_k_w_per_m_k": 0.844, "along_x_y_and_z_at_300_k_w_per_m_k": [0.819, 0.767, 0.946], "by_temperature_w_per_m_k": {"100 K": 0.367, "150 K": 0.532, "200 K": 0.667, "250 K": 0.769, "300 K": 0.844, "400 K": 0.94, "500 K": 0.995, "600 K": 1.03}}, "dielectric_response": {"method": "Perturbation theory in r²SCAN+rVV10 by our DFT code, on a shifted 2×2×2 mesh, with the ions' part from the harmonic modes at Γ. One soft mode can dominate that part in a cell.", "known_error": "These weren't themselves checked against measurements. In 356 oxide cells both constants were a median 2% above those of a method in VASP, whose static constant erred by about 25% against measured oxides. That one was 1.6 to 1.8 times too high for five of nine films with much La or Zr, and only 0.4 to 0.6 of the four highest measured constants, those of Nb₂O₅, SrTa₂O₆, LaLuO₃ and a bismuth borate.", "electronic_dielectric_constant": 4.05, "static_dielectric_constant": 17.7, "mean_born_charges_e": {"Al": 3.06, "Hf": 4.87, "O": -2.34}}, "run_times": ["r²SCAN+rVV10 relaxation, perturbation theory with a field and Allen–Feldman sums in our DFT code (100 atoms): 723 s on 16 vCPUs (AMD EPYC)."]}